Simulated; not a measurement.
{"formula": "MgPd3As", "space_group": "C2/m", "property": "orbital make-up of the electronic states", "method": {"name": "r²SCAN, with Löwdin's projections of the states", "program": "our DFT code", "known_error": "In our tests on 61 crystals, our DFT code and VASP agreed within 0.05 eV on a centre and 1 point on a share nine times in ten, but another choice of orbitals often changes a share by 10 to 60% of itself, and typically moves a centre by 0.1 eV, or by 0.3 for an early metal's d and 0.7 for a metal's p."}, "notes": ["Our DFT code projects the states on free atoms' orbitals, made orthogonal by Löwdin's method, and our own script averages over energy, so counts and shares are approximate.", "A shell's centre is the mean energy of the middle 80% of its filled states, over all its element's atoms, and its marks are the means around their 10% and 90% points. Its count includes its share of the bonds, so a formally empty shell has one too.", "Energies are from the Fermi level, and states are counted down to −12 eV, or −17 for As 4s and As 4p. A shell may have gaps between its marks, so its centre is a mean and needn't be a level. Weight in a distant band can pull a mark far out, and the centre too.", "Densities of states are of both spins, and are converged to about 5%, except beside narrow peaks and in dips. Those at the Fermi level are averaged over about 0.1 eV, so beside a steep edge they take in its tail.", "The rest of the states lies in shells that aren't named, such as most elements' outer s, or in no orbital, as between the atoms. Most metals' empty p shells aren't projected on, so their neighbours' counts and shares take in part of that weight."], "structure": {"cell": {"a": 14.623, "b": 3.985, "c": 5.502, "beta": 103.2}, "sites": [["Mg", "4i", 0.4097, 0, 0.2021], ["Pd", "2a", 0, 0, 0], ["Pd", "2c", 0, 0, 0.5], ["Pd", "4i", 0.1968, 0, 0.6546], ["Pd", "4i", 0.397, 0, 0.69], ["As", "4i", 0.1848, 0, 0.1727]], "relaxed_in": "r²SCAN", "starting_structure": "a calculated one from the Alexandria database"}, "values": {"filled_shells": {"Pd 4d": {"electrons_per_atom": 9.4, "centre_eV": -3.03, "lower_mark_eV": -4.9, "upper_mark_eV": -1.3}, "As 4s": {"electrons_per_atom": 1.7, "centre_eV": -11.31, "lower_mark_eV": -12.5, "upper_mark_eV": -3.2}, "As 4p": {"electrons_per_atom": 3.6, "centre_eV": -4.09, "lower_mark_eV": -6.2, "upper_mark_eV": -0.7}}, "states_at_the_fermi_level_per_eV_per_atom": 0.38, "mean_states_per_eV_per_atom_in_ranges_from_the_fermi_level": {"−1.5 to 0 eV": 0.64, "−0.3 to 0 eV": 0.43, "0 to 0.3 eV": 0.34, "0 to 1.5 eV": 0.29}, "shares_at_the_fermi_level_percent": {"Pd 4d": 46, "As 4p": 27, "As 4s": 4, "the rest": 23}, "states_at_the_fermi_level_per_eV_per_atom_of_its_element": {"Pd 4d": 0.29, "As 4s": 0.075, "As 4p": 0.52}}, "ground_state": {"method": "r²SCAN", "program": "our DFT code", "energy_above_hull_meV_per_atom": 28, "magnetic_order": "none"}, "notes_on_the_results": {"notes": ["Within 1.5 eV of the Fermi level the density of states, per eV and atom and averaged over about 0.1 eV, is highest (1.02) at −1.30 eV. Within 1.5 eV of the Fermi level it is lowest (0.23) at +1.05 eV."]}, "run_times": {"this_property": ["Our DFT code, r²SCAN single point with density of states (10 atoms, 567 k-points, 3,468-point k-mesh for the density of states): 62 s on 16 vCPUs (AMD EPYC)."]}}